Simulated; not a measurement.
{"formula": "BaMgSi", "space_group": "P4/nmm", "property": "surface energy and work function", "of": {"face": "(1 0 1)", "termination": "Ba, with Mg at 0.65 Å beneath it as cut"}, "method": {"name": "r²SCAN on a slab", "program": "dft", "known_error": "In our r²SCAN tests, work functions were 0.2 eV too low on average and up to 0.7 (37 faces of 16 crystals), and five elements' mean surface energies within 21% of measurement; compounds' are untested."}, "notes": ["The surface stress is rough: in our test on one face of a metal, it went from 0.8 to 1.9 N/m with the mesh and the thickness.", "The slab is bare and stoichiometric. A learned potential (PET-OMat) chose its cut and starting positions, from which r²SCAN relaxed it. A reconstruction may have been missed, and no other thickness was tried."], "caution": "The crystal's structure or ground state is in some doubt; see the notes after the results.", "values": {"surface_energy_J_per_m2": 0.78, "work_function_eV": 1.84, "tensile_surface_stress_averaged_over_directions_N_per_m": 1.1, "outer_atoms_move_out_from_slab_middle_A": {"Ba": -0.1}}, "structure": {"origin_choice": 2, "cell": {"a": 4.651, "c": 7.87}, "sites": [["Ba", "2c", 0.25, 0.25, 0.3381], ["Mg", "2a", 0.75, 0.25, 0], ["Si", "2c", 0.25, 0.25, 0.7976]], "relaxed_in": "r²SCAN", "starting_structure": "a measured one from the Crystallography Open Database", "slab": {"atoms": 24, "thickness_A": 16.0, "surface_cell": {"a": 4.65, "b": 9.14, "gamma": 90.0}}}, "ground_state": {"method": "r²SCAN", "program": "dft", "energy_above_hull_meV_per_atom": 0, "magnetic_order": "none"}, "notes_on_the_results": {"notes": ["The cut breaks 14.1 Ba–Mg (3.53 Å), 9.4 Ba–Si (3.46 Å), 4.7 Ba–Ba (4.16 Å), 4.7 Mg–Mg (3.29 Å) and 4.7 Mg–Si (2.82 Å) bonds per nm², for the two new faces together.", "The remaining notes are on the crystal's structure and ground state.", "Learned potentials relaxed some other structures of this formula and put them higher, and DFT didn't calculate them, so one may still be lower."]}, "run_times": {"this_property": ["The learned potential PET-OMat, first guess at the structure, which DFT may not use (6 atoms): 8 s on 4 vCPUs (Intel Xeon).", "The learned potential PET-OMat, screening and relaxations of candidate slabs, 3 runs (at most 112 atoms): from 28 s (1 face) to 1.8 min (12 faces) on 16 vCPUs (Intel Xeon), summing to 2.9 min.", "r²SCAN relaxation in a fixed cell, 4 runs (cell with vacuum): from 11 s (12 atoms, 64 k-points, 4 steps) to 80 s (36 atoms, 24 k-points, 5 steps) on 16 vCPUs (AMD EPYC), summing to 2.4 min.", "r²SCAN single point, 4 runs: from 18 s (6 atoms, 1,296 k-points) to 38 s (6 atoms, 1,224 k-points) on 4 vCPUs (AMD EPYC), summing to 1.8 min.", "r²SCAN single point, 4 runs: from 17 s (12 atoms, 672 k-points) to 2.0 min (36 atoms, 48 k-points, cell with vacuum) on 16 vCPUs (AMD EPYC), summing to 3.0 min.", "Together these used 2.3 vCPU-hours.", "These runs were for 4 cuts of its faces together."]}}